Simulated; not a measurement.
{"formula": "WO(P2O7)", "space_group": "C2/m", "property": "Seebeck coefficient against doping and temperature", "of": {"carriers": "electrons"}, "method": {"name": "Boltzmann equation at a constant relaxation time, on HSE06's bands with spin–orbit coupling, as our own script fitted them to its levels and r²SCAN's", "program": "The DFT code and BoltzTraP2 26.3.1"}, "notes": ["BoltzTraP2 interpolated the bands from 401 k-points that symmetry leaves distinct, and misses further points near the edges by about 1 meV.", "Each mass is that of one parabolic band with as many electrons and the same conductivity or Seebeck coefficient.", "While one sign of carrier conducts, the coefficient depends on how the relaxation time changes with energy, and not on its length. The second set of values has scattering in proportion to the density of states, which in doped crystals missed measurements by more, nearly always falling short, and sometimes had the wrong sign.", "The highest power factor is sought among the dopings of 10¹⁷ to 10²¹ per cm³ that give the coefficient the carriers' own sign, and leave the Fermi level within 0.5 eV of the gap.", "Doping only moves the Fermi level in the static crystal's bands, which is crude at 10²¹ per cm³. Phonon drag and polarons are left out, and whether the crystal can be so doped or so heated isn't calculated.", "The remaining notes are on the crystal's structure and ground state.", "The gap in r²SCAN+rVV10 is typically 20 to 30% too narrow, by our tests."], "caution": "Some of these results are doubtful; see the notes after them.", "values": {"net_doping_per_cm3": [1e+18, 1e+19, 1e+20, 1e+21], "seebeck_coefficient_microvolt_per_K": {"300 K": [-650, -453, -262, -104], "600 K": [-736, -538, -341, -149], "900 K": [-768, -569, -371, -171]}, "seebeck_coefficient_with_scattering_by_density_of_states_microvolt_per_K": {"300 K": [-574, -377, -193, -90], "600 K": [-705, -508, -315, -156], "900 K": [-766, -568, -372, -187]}, "seebeck_coefficient_by_axis_microvolt_per_K": {"best conducting": {"300 K": [-656, -458, -267, -107], "600 K": [-740, -542, -345, -151], "900 K": [-770, -572, -374, -173]}, "second": {"300 K": [-592, -394, -200, -25], "600 K": [-654, -455, -257, -53], "900 K": [-680, -482, -283, -74]}, "third": {"300 K": [-582, -385, -193, -31], "600 K": [-654, -456, -258, -62], "900 K": [-685, -487, -288, -84]}}, "conductivity_over_relaxation_time_1e18_per_ohm_m_s": {"300 K": [0.023, 0.23, 2.2, 20], "600 K": [0.02, 0.2, 2.0, 19], "900 K": [0.019, 0.19, 1.9, 18]}, "conductivity_over_relaxation_time_by_axis_1e18_per_ohm_m_s": {"best conducting": {"300 K": [0.062, 0.62, 6.1, 58], "600 K": [0.058, 0.58, 5.8, 56], "900 K": [0.055, 0.55, 5.5, 53]}, "second": {"300 K": [0.0047, 0.047, 0.42, 1.9], "600 K": [0.0024, 0.024, 0.22, 1.3], "900 K": [0.0015, 0.015, 0.14, 0.91]}, "third": {"300 K": [0.001, 0.01, 0.09, 0.39], "600 K": [0.0005, 0.005, 0.047, 0.27], "900 K": [0.00032, 0.0032, 0.03, 0.2]}}, "fermi_level_above_the_conduction_band_bottom_eV": {"300 K": [-0.13, -0.07, 0.0, 0.1], "600 K": [-0.31, -0.19, -0.07, 0.08], "900 K": [-0.52, -0.34, -0.16, 0.05]}, "conductivity_mass_in_electron_masses": {"300 K": [1.2, 1.2, 1.3, 1.4], "600 K": [1.4, 1.4, 1.4, 1.5], "900 K": [1.5, 1.5, 1.5, 1.6]}, "seebeck_mass_in_electron_masses": {"300 K": [3.4, 3.4, 3.5, 3.8], "600 K": [3.3, 3.3, 3.3, 3.0], "900 K": [2.8, 2.8, 2.8, 2.5]}, "highest_power_factor_over_relaxation_time_1e10_W_per_m_K2_s": {"300 K": 23, "600 K": 43, "900 K": 53}, "doping_at_that_power_factor_per_cm3": {"300 K": 6e+20, "600 K": 7e+20, "900 K": 9e+20}, "seebeck_coefficient_at_that_power_factor_microvolt_per_K": {"300 K": -133, "600 K": -174, "900 K": -182}, "gap_of_these_bands_eV": 3.61}, "structure": {"cell": {"a": 15.392, "b": 5.148, "c": 6.901, "beta": 102.55}, "sites": [["W", "4i", 0.0996, 0, 0.2943], ["P", "4i", 0.3365, 0, 0.9531], ["P", "4i", 0.3406, 0, 0.3866], ["O", "4i", 0.0126, 0, 0.7554], ["O", "4i", 0.2424, 0, 0.3611], ["O", "4i", 0.24, 0, 0.8814], ["O", "4i", 0.3733, 0, 0.1872], ["O", "8j", 0.112, 0.2648, 0.1089], ["O", "8j", 0.1142, 0.2621, 0.5012]], "relaxed_in": "r²SCAN+rVV10", "starting_structure": "a calculated one from the Materials Project"}, "ground_state": {"method": "r²SCAN+rVV10", "program": "dft", "energy_above_hull_meV_per_atom": 0, "magnetic_order": "none"}, "notes_on_the_results": {"notes": ["The bands are r²SCAN's, corrected by a fit to HSE06's own levels at 37 k-points. Near the edges the fit misses a point that is left out of it by about 1 meV, on average.", "The bands have a gap of 3.61 eV, against a gap of 2.52 eV in r²SCAN with spin–orbit coupling.", "Within 0.3 eV of their bottom, the conduction bands have minima at the zone-boundary point k = (1, 0, 0) (one valley) and at Γ (one valley, 0.07 eV higher). Here k is in the reciprocal axes of the conventional cell. Valleys with a barrier of under 15 meV between them count as one.", "The values without an axis are for grains of all orientations side by side. In so low a symmetry the axes are the conductivity's principal ones, which are found anew at each doping and temperature. It can conduct under 5% as well along the second and along the third as it does at best, so the coefficient there is of little use."], "on_the_method": {"known_error": "In our only tests with gaps over 1 eV in r²SCAN, on three oxides and TiCoSb, whose gaps reach 2.2 eV, it fell short of all 14 measured coefficients, typically by a third."}}, "run_times": {"this_property": ["r²SCAN single point (22 atoms, 48 k-points): 15 s on 4 vCPUs (AMD EPYC).", "r²SCAN single point (22 atoms, 144 k-points): 9 s on 16 vCPUs (AMD EPYC).", "r²SCAN single point with band energies, 2 runs (22 atoms, 48 k-points): 7 s (bands at 38 k-points) and 10 s (bands at 78 k-points) on 16 vCPUs (AMD EPYC).", "r²SCAN+SOC single point with band energies, 7 runs (22 atoms, 48 k-points): from 16 s (bands at 7 k-points) to 1.8 min (bands at 85 k-points) on 16 vCPUs (AMD EPYC), summing to 5.7 min.", "Gaussian-process model of a hybrid's correction to the bands, 3 runs: 2 to 4 s each on 4 vCPUs (AMD EPYC), summing to 8 s.", "HSE06+SOC single point with band energies, 2 runs (22 atoms, 16 k-points, light settings): 2.8 min (bands at 12 k-points) and 4.2 min (bands at 18 k-points) on 16 vCPUs (AMD EPYC).", "BoltzTraP2, band interpolation and Boltzmann transport (22 atoms, 11 bands, 401 irreducible k-points): 5 s on 4 vCPUs (AMD EPYC).", "BoltzTraP2, band interpolation and search for valleys (22 atoms, 11 bands, 401 irreducible k-points): 2 s on 4 vCPUs (AMD EPYC).", "Together these used 3.5 vCPU-hours."]}}